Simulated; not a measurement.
{"formula": "PrNi2Si2", "space_group": "I4/mmm", "property": "electric field gradients and quadrupole couplings", "method": {"name": "r²SCAN", "program": "our DFT code", "known_error": "In our tests on 74 crystals, 83 quadrupole couplings of various elements lay typically 10% from the measured ones, and within 25% four times in five, though small ones can be far off."}, "notes": ["The gradients are for atoms at rest. Vzz is the tensor's principal value of largest size. A coupling is the size of eQVzz/h, for the isotope's tabulated quadrupole moment Q (Stone, IAEA, INDC(NDS)-0833, 2021).", "The gradient at Ni is less sure than the known error says. In our repeats of gradients over 0.3 × 10²¹ V/m² that passed our other checks, our DFT code's and VASP's sizes differed by over a quarter at 17 of 48 sites of Ni and 12 of 44 of Ir, against 4% of all others.", "In our tests on five metals of lanthanides with 4f in the core, each relaxed in both codes, our DFT code's and VASP's gradients at atoms other than the lanthanide and Pt differed by up to a quarter, and small ones and their asymmetries by more.", "Any hyperfine field from the 4f moments of Pr is left out.", "The remaining notes are on the crystal's structure and ground state.", "Pr is calculated as trivalent, with its 4f electrons held in the core, so their moment and levels are left out. Its PAW file is pslibrary's, regenerated with an added f projector that was set by agreement with VASP."], "caution": "Some of these results are doubtful; see the notes after them.", "values": {"sites": {"Pr": {"Vzz_1e21_V_per_m2": null}, "Ni": {"Vzz_1e21_V_per_m2": 0.15, "asymmetry": 0.0, "Vzz_axis": "along c", "isotope": "61Ni", "quadrupole_coupling_size_MHz": 0.591, "highest_NQR_line_MHz": 0.295}, "Si": {"Vzz_1e21_V_per_m2": 3.05, "asymmetry": 0.0}}}, "structure": {"cell": {"a": 4.053, "c": 9.642}, "sites": [["Pr", "2a", 0, 0, 0], ["Ni", "4d", 0, 0.5, 0.25], ["Si", "4e", 0, 0, 0.3669]], "relaxed_in": "r²SCAN", "starting_structure": "a measured one from the Crystallography Open Database"}, "ground_state": {"method": "r²SCAN", "program": "our DFT code", "energy_above_hull_meV_per_atom": 0, "magnetic_order_without_4f_moments": "none"}, "notes_on_the_results": {"notes": ["In 10²¹ V/m², Vzz comes out as −1.45 (asymmetry 0.00) at Pr. That isn't given as a value, since the 4f electrons are frozen as a round shell, which leaves out their own gradient.", "At Ni, a coarser mesh of k-points changes the gradient by 12%.", "By Löwdin's projections, Ni's d orbitals hold 8.88 electrons, and dxy + dx²−y² − (dxz + dyz)/2 − dz² is 0.00, with z along the axis of Vzz. These counts move charge from anions to cations, so they compare only between sites with like neighbours, and to about 0.03 electron. A positive imbalance makes Vzz more positive, but uneven p orbitals, which aren't counted, often outweigh it.", "At Si, a coarser mesh of k-points may change the gradient by up to a quarter, or by 0.04 × 10²¹ V/m² where it is small."]}, "run_times": {"this_property": ["Our DFT code, r²SCAN single point with electric field gradients, 2 runs (5 atoms): 13 s (2,304 k-points) and 22 s (4,800 k-points) on 4 vCPUs (AMD EPYC).", "Our DFT code, r²SCAN single point (5 atoms, 1,125 k-points): 8 s on 4 vCPUs (AMD EPYC).", "Together these used 2.9 vCPU-minutes."]}}